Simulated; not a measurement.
{"formula": "Na2ZrSiO5", "space_group": "P2_1/c", "property": "relaxed structure and formation energy", "method": {"name": "r²SCAN", "program": "dft", "known_error": "On oxides and halides in our tests, it missed measured formation enthalpies by 0.07 eV per atom and volumes by 1% on average. Its competing phases and elements may have used any of our builds. Put on one zero, their energies agreed within 0.13 meV per atom in nine of ten, but about one magnetic run in fifty ended in another state."}, "notes": ["A learned potential took the relaxation's first steps, and DFT finished it. No distortion of lower symmetry was looked for, except any that an order of spins or orbitals brings, so the crystal may be unstable against one.", "The hull is built from a list of measured and predicted phases of these elements, in the same method. Most of those were relaxed by a learned potential and then loosely by DFT, which in a few left the potential's cell as it was.", "In our tests the cohesive energies of 22 transition metals missed by 0.4 eV per atom on average, and a compound carries its elements' errors in proportion.", "A label such as Na1 counts that element's sites, in the structure's order.", "The formation energy is relative to bcc Na, ω-Zr (lower in r²SCAN than its usual form), diamond Si and O₂ molecules.", "Our list of phases has no other structure of this formula, so none was compared.", "The gap in r²SCAN is typically 20 to 30% too narrow, by our tests."], "structure": {"cell": {"a": 13.918, "b": 5.462, "c": 13.692, "beta": 119.75}, "sites": [["Na", "4e", 0.0771, 0.234, 0.4294], ["Na", "4e", 0.1794, 0.7387, 0.8509], ["Na", "4e", 0.3198, 0.2448, 0.6702], ["Na", "4e", 0.4211, 0.7347, 0.8522], ["Zr", "4e", 0.0649, 0.2354, 0.6924], ["Zr", "4e", 0.435, 0.7379, 0.1279], ["Si", "4e", 0.1592, 0.7195, 0.592], ["Si", "4e", 0.3403, 0.223, 0.9319], ["O", "4e", 0.002, 0.5248, 0.7321], ["O", "4e", 0.0901, 0.6996, 0.9599], ["O", "4e", 0.123, 0.6028, 0.1633], ["O", "4e", 0.1348, 0.0699, 0.1047], ["O", "4e", 0.2091, 0.2229, 0.3483], ["O", "4e", 0.2918, 0.7513, 0.1416], ["O", "4e", 0.3579, 0.5674, 0.4684], ["O", "4e", 0.3824, 0.1005, 0.5407], ["O", "4e", 0.4104, 0.2124, 0.3687], ["O", "4e", 0.493, 0.0326, 0.2278]], "relaxed_in": "r²SCAN", "before_relaxation": {"source": "a measured one from the Crystallography Open Database", "space_group": "P2_1/c", "cell": {"a": 13.811, "b": 5.46, "c": 13.7, "beta": 119.21}, "sites": [["Na", "4e", 0.079, 0.233, 0.431], ["Na", "4e", 0.184, 0.736, 0.854], ["Na", "4e", 0.314, 0.241, 0.669], ["Na", "4e", 0.42, 0.731, 0.853], ["Zr", "4e", 0.0647, 0.2392, 0.6928], ["Zr", "4e", 0.4349, 0.7388, 0.1281], ["Si", "4e", 0.1583, 0.7277, 0.5895], ["Si", "4e", 0.3413, 0.2289, 0.9325], ["O", "4e", 0.007, 0.526, 0.736], ["O", "4e", 0.091, 0.697, 0.962], ["O", "4e", 0.127, 0.602, 0.166], ["O", "4e", 0.134, 0.063, 0.107], ["O", "4e", 0.211, 0.214, 0.349], ["O", "4e", 0.289, 0.746, 0.139], ["O", "4e", 0.363, 0.564, 0.471], ["O", "4e", 0.378, 0.096, 0.54], ["O", "4e", 0.408, 0.211, 0.367], ["O", "4e", 0.492, 0.034, 0.227]]}}, "values": {"formation_energy_eV_per_atom": -2.96, "energy_above_hull_meV_per_atom": 0, "cohesive_energy_eV_per_atom": 5.93, "band_gap_eV": 4.71, "gap_is_direct": true, "least_direct_gap_eV": 4.71, "density_g_per_cm3": 3.61, "volume_Å3_per_atom": 12.55, "magnetic_order": "none", "dimensions_of_bonding": 3, "is_polar": false, "nearest_neighbours_Å": {"Si–O": 1.62, "Zr–O": 2.0, "Na–O": 2.33}, "neighbours": {"Na1": "7 O (6 at 2.33 to 2.76 and 1 at 3.11 Å) [2 more O at 3.30 to 3.35 Å]", "Na2, Na3 and Na4": "7 O at 2.35 to 3.04 Å [more O from 3.30 Å]", "Zr1 and Zr2": "6 O at 2.00 to 2.17 Å [ZrO₆ octahedron, angles 85 to 98°]", "Si1 and Si2": "4 O at 1.62 to 1.64 Å [SiO₄ tetrahedron]", "O1 and O10": "2 Zr at 2.00 to 2.05 Å (159 to 161° apart) and 4 Na at 2.33 to 2.78 Å", "O2, O5 and O9": "1 Si at 1.63 Å, 1 Zr at 2.09 to 2.14 Å and 3 Na (2 at 2.37 to 2.58 and 1 at 2.97 to 3.11 Å)", "O3, O4, O7 and O8": "1 Si at 1.62 to 1.64 Å, 1 Zr at 2.12 to 2.17 Å and 2 Na at 2.37 to 2.52 Å", "O6": "1 Si at 1.63 Å, 1 Zr at 2.09 Å (Si–O–Zr 154°) and 3 Na (1 at 2.53, 1 at 2.74 and 1 at 2.78 Å)"}, "shortest_distances_of_other_pairs_Å": {"Na–Zr": 3.15, "Na–Si": 3.16, "Na–Na": 3.35, "Zr–Si": 3.52, "Zr–Zr": 3.99}, "lowest_mixture_of_other_formulas": [{"formula": "Na2SiO3", "space_group": "Cmc2_1", "share_of_atoms": 0.667, "formation_energy_eV_per_atom": -2.555, "structure_is_from": "the Materials Project"}, {"formula": "ZrO2", "space_group": "P2_1/c", "share_of_atoms": 0.333, "formation_energy_eV_per_atom": -3.742, "structure_is_from": "the Materials Project"}], "energy_above_that_mixture_meV_per_atom": -9}, "measured": ["Measured at an unlisted temperature: a = 13.811 Å, b = 5.460 Å, c = 13.700 Å and β = 119.21° (Doklady Akademii Nauk SSSR 190, 334, 1970; COD 1530898). The relaxed volume is 0.2% larger. In the measured cell, the relaxed fractional coordinates put every atom within 0.08 Å of its measured place.", "Measured on Na2ZrSiO5 (orthorhombic): density 3.605 g/cm³.", "Measured on Na2ZrSiO5 (phase not stated): density 3.605 g/cm³ (single crystal, temperature printed as 240°).", "Measured: volume 12.52 Å³/atom (diffraction)."], "notes_on_the_results": {"notes": ["Through its 7 O, each Na shares faces with 3 Na and 2 Zr, edges with 1 Zr and 1 Si, and corners with 5 Na, 1 Zr and 3 Si. Through its 6 O, each Zr shares faces with 4 Na, edges with 2 Na, and corners with 2 Na, 2 Zr (Zr–O–Zr 159 to 161°) and 4 Si. Through its 4 O, each Si shares edges with 2 Na, and corners with 6 Na and 4 Zr.", "The relaxed crystal is itself among the listed phases, one from the Materials Project, and the Materials Project or the COD lists a sample in its space group.", "No moments survive from a start with parallel spins.", "The band gap is direct, at Γ. The valence bands are as high at the zone-boundary point k = (0.5, 0, 0), to within 0.01 eV. Here k is in the reciprocal axes of the conventional cell."]}, "run_times": {"relaxation_and_ground_state": ["The learned potential PET-MAD, first guess at the structure, which DFT may not use (72 atoms): 22 s on 4 vCPUs (AMD EPYC).", "r²SCAN single point, 2 runs (72 atoms): 50 s (15 k-points, spin-polarised) and 2.5 min (40 k-points) on 4 vCPUs (Intel Xeon).", "r²SCAN relaxation (72 atoms, 15 k-points, 5 steps): 1.8 min on 4 vCPUs (Intel Xeon Platinum 8175M).", "r²SCAN single point with band energies, 2 runs (72 atoms, 15 k-points): 4 s (bands at 29 k-points) and 5 s (bands at 73 k-points) on one H100 GPU.", "Together these used 22 vCPU-minutes and 8 s of an H100."]}}